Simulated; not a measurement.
{"molecule": "MoCl2(NCMe)", "what": "How (acetonitrile)dichloromolybdenum ionises, takes up an electron and breaks into ions, in the gas", "formula": "C2H3Cl2MoN", "ligands": {"NCMe": "acetonitrile"}, "about": "Each species is calculated as one molecule in vacuum, in its lowest form found. Molecules are chosen to fill series, and some have never been made.", "note": "MoCl2(NCMe) has 1 further Mo–C contact at a bonding distance (1.98 Å).", "series": ["The ions of MCl2(NCMe), in the gas", "The ions of MoCl2L (L neutral), in the gas", "The ions of MoClₙ(NCMe), in the gas", "The ions of MoCl2(NCMe)ₙ, in the gas", "Ions by the loss of Cl from MCl2(NCMe), in the gas", "Ions by the loss of Cl from MoCl2L (L neutral), in the gas", "Ions by the loss of Cl from MoClₙ(NCMe), in the gas", "Ions by the loss of Cl from MoCl2(NCMe)ₙ, in the gas", "Ions by the loss of NCMe from MCl2(NCMe), in the gas", "Ions by the loss of L from MoCl2L (L neutral), in the gas", "Ions by the loss of NCMe from MoClₙ(NCMe), in the gas"], "method": {"program": "PySCF 2.15.1, with density fitting. Our own code converges most of its orbitals, by direct minimisation, moves the atoms, and does some of its sums in a faster order.", "structures": "Relaxed in ωB97X-D3(BJ) and def2-TZVP (def2-SVP on C and H past 12 atoms), with core potentials beyond Kr, and with diffuse s and p functions for an anion. Differences of its forces gave the harmonic vibrations. Hirshfeld's charges and spins rest on spherical, spin-restricted Hartree–Fock atoms in their ground configurations, with fractional fillings.", "search": "A neutral's shapes, conformers and spins were searched with the learned potential OrbMol-v2, and then with DFT. Each ion was relaxed in its likely spins, first in def2-SVP, from the neutral's structure, from forms that the potential proposed and, with up to 8 atoms, from stretched and bent ones. It's the lowest form that any start reached, even if its bonds changed. Other isomers weren't searched for, and may lie lower. Anions were also given a start with an acetonitrile bound side-on. DFT then also relaxed MoCl2(NCMe)⁻ and MoCl(NCMe)⁻ from the potential's forms with an acetonitrile split into CH3 and CN on the metal. No neutral had such a start, so an affinity to one of those forms includes the energy of its change of bonds. Whatever its spin, such a further form is given only if, with the shared terms, it's over 0.05 eV below the first in ωB97M-V, and below it in another functional too.", "energies": "Differences of single points on those structures, with all electrons and scalar relativity (X2C), in x2c-TZVPPall with diffuse s, p and d functions (on H, x2c-TZVPall with a diffuse s). Each electronic state is the lowest found in ωB97X-D3(BJ), and the other methods start from it. Open shells are unrestricted, and so is a singlet where that was found to lower it. The main method is ωB97M-V, whose VV10 term is added after convergence, and B2GP-PLYP is a double hybrid. Each species has the spin that is lowest in ωB97M-V, unless all three other functionals put another lower. PBE0, and r²SCAN more so, tend to spread a hole or an extra electron too widely, which makes such ions too stable. An anion counts only if it holds its electron, in ωB97M-V and at its own structure, since the energy of one that doesn't depends on the basis.", "CCSD(T)": "On BHandHLYP's determinant of the same state, in x2c-QZVPPall with diffuse s to f functions (on H, x2c-TZVPPall with diffuse s and p). The empty orbitals are cut to the natural ones with fillings over about 10⁻⁴, and MP2 adds the rest. The valence is correlated, with the outer core of groups 1 to 12 and the filled d shell of groups 13 and 14. It isn't extrapolated to a complete basis.", "shared_terms": "Every method's value includes the same spin–orbit shift, from two-component X2C with Boettger's screening, in a split-valence basis, with 30% exact and 70% non-collinear Slater exchange, whose spin part is scaled where a transition metal's spin would otherwise change. In tests that scaling itself lowered a state by up to 0.14 eV (2% of an ionisation energy), and which states had it isn't recorded. The shift can also miss much of a degenerate level's lowering, which matters most in small radicals of heavy metals. Adiabatic values and thresholds are for 0 K, with the same unscaled zero-point energies. Vertical ones have none. An affinity is positive where the anion lies below the neutral.", "neutrals_whose_search_was_refined_in_PBE0-D3(BJ)_in_dft": ["MoCl2", "MeCN"]}, "checks_against_measurements": ["On 24 measured vertical ionisation energies of transition metals' compounds (d⁰ and d¹⁰ halides and oxides, metallocenes and two carbonyls), ωB97M-V is off by a mean of 0.22 eV (2.3%), which passes the limit of 5% that was set beforehand, as do its trends. It had no case like this one, so this counts as unchecked.", "On 23 measured adiabatic ionisation energies of transition metals' compounds (small oxides, carbonyls, Cp compounds and three monofluorides), ωB97M-V is off by a mean of 0.22 eV (2.9%), which passes the limit of 5% that was set beforehand, as do its trends. It had no case like this one, so this counts as unchecked.", "On 36 measured adiabatic electron affinities of transition metals' compounds (mostly oxides and carbonyls, with only two halides), ωB97M-V is off by a mean of 0.20 eV (9.8%), which passes the limit of 12% that was set beforehand, as do its trends. It had no case like this one, so this counts as unchecked.", "On 14 measured vertical detachment energies (two thirds of them of metal halides' closed-shell anions), ωB97M-V is off by a mean of 0.13 eV (2.7%), but that is too few to judge. It gave no value for 1 more. Its mean signed error is -2.0%, and its largest is 0.22 eV. Its differences between related molecules are 17% off, and 5 of the 5 that are clearly not zero have the right sign. The other methods' mean errors are PBE0-D3(BJ) 11.1% on 14, r²SCAN-D4 15.0% on 14, B2GP-PLYP-D3(BJ) 5.4% on 14, CCSD(T) 1.2% on 14.", "On 16 measured thresholds of dissociative ionisation (of halomethanes, three hydrides and three carbonyls), ωB97M-V is off by a mean of 0.25 eV (2.1%), which passes the limit of 3% that was set beforehand, as do its trends. It had no case like this one, so this counts as unchecked.", "Vertical affinities and the other thresholds have no check of their own."], "check_of_the_search": "120 of these molecules, of up to 25 atoms, were drawn at random and calculated again from other starts, with twice the search. Of 63 main-group ones, 59 kept their ionisation energies and adiabatic affinity within 0.05 eV (about 0.5% of an ionisation energy), and in 1 a value changed by over 0.2 eV or only one search found the ion. Of 57 with a transition metal, 54 kept their ionisation energies and adiabatic affinity within 0.05 eV (about 0.5% of an ionisation energy), and in none a value changed by over 0.2 eV or only one search found the ion.", "check_in_a_second_code": "Psi4 1.11 repeated ωB97M-V's single points for 56 small molecules drawn at random, from its own first guess and with no search for the electronic state. Of 99 adiabatic ionisation energies and affinities, 88 agree within 0.02 eV (about 0.2% of an ionisation energy, or 1% of an affinity), and 9 differ by over 0.1 eV. In 8 of those Psi4's total energies are the higher, as they would be if it stopped in a higher state. The median difference is 0.3 meV. ", "doubts": ["Some of these results are doubtful; see the notes after them."], "ionisation": {"vertical_ionisation_energy": {"eV": {"ωB97M-V": 8.49, "PBE0-D3(BJ)": 8.46, "r²SCAN-D4": 8.26, "B2GP-PLYP-D3(BJ)": 8.4, "CCSD(T)": 8.47}, "agreement": "They agree on its sign, and span 0.23 eV (3% of ωB97M-V's).", "of_which_eV": {"spin–orbit": -0.02}}, "adiabatic_ionisation_energy": {"the_ion_is": "rearranged", "eV": {"ωB97M-V": 7.39, "PBE0-D3(BJ)": 7.49, "r²SCAN-D4": 7.55, "B2GP-PLYP-D3(BJ)": 7.54, "CCSD(T)": 7.57}, "agreement": "They agree on its sign, and span 0.18 eV (2% of ωB97M-V's).", "of_which_eV": {"zero-point": -0.01, "spin–orbit": 0.0}}, "the_ion's_relaxation_from_the_neutral's_structure_in_ωB97M-V_eV": -1.11, "the_orbital_that_is_emptied_in_ωB97M-V": {"percent_on": {"Mo 4d": 79, "N 2p": 6, "Mo 5s": 6, "Cl 3p": 5}, "rms_radius_Å": 1.4, "without_that_electron_it_is_a": "doublet"}, "notes": ["MoCl2(NCMe)⁺ has 1 stretched or broken Mo–C bond (3.23 Å).", "A spectrum is unlikely to show the adiabatic value, since that form is so unlike the neutral, and a barrier may lie between them."]}, "attachment": {"vertical_electron_affinity": {"eV": {"ωB97M-V": 1.33, "PBE0-D3(BJ)": 1.25, "r²SCAN-D4": 1.2, "B2GP-PLYP-D3(BJ)": 1.3, "CCSD(T)": 1.41}, "agreement": "They agree on its sign, and span 0.21 eV (16% of ωB97M-V's).", "of_which_eV": {"spin–orbit": 0.02}}, "adiabatic_electron_affinity": {"the_ion_is": "rearranged", "eV": {"ωB97M-V": 2.46, "PBE0-D3(BJ)": 2.16, "r²SCAN-D4": 2.2, "B2GP-PLYP-D3(BJ)": 2.25, "CCSD(T)": 2.39}, "agreement": "They agree on its sign, and span 0.30 eV (12% of ωB97M-V's).", "of_which_eV": {"zero-point": 0.14, "spin–orbit": 0.0}}, "anion's_vertical_detachment_energy": {"the_ion_is": "rearranged", "eV": {"ωB97M-V": 3.47, "PBE0-D3(BJ)": 3.34, "r²SCAN-D4": 3.16, "B2GP-PLYP-D3(BJ)": 3.3, "CCSD(T)": 3.39}, "agreement": "They agree on its sign, and span 0.31 eV (9% of ωB97M-V's).", "of_which_eV": {"spin–orbit": 0.0}}, "the_ion's_relaxation_from_the_neutral's_structure_in_ωB97M-V_eV": -1.0, "the_extra_electron's_orbital_in_the_relaxed_anion_in_ωB97M-V": {"percent_on": {"Mo 4d": 70, "Cl 3p": 21}, "rms_radius_Å": 1.7, "without_that_electron_it_is_a": "triplet"}, "notes": ["MoCl2(NCMe)⁻ has 1 stretched or broken Mo–N bond (3.24 Å), 1 stretched or broken C–C bond (3.23 Å) and 1 new Mo–C contact at a bonding distance (2.10 Å).", "A spectrum is unlikely to show the adiabatic value, since that form is so unlike the neutral, and a barrier may lie between them.", "In ωB97M-V a quartet form of MoCl2(NCMe)⁻ with no acetonitrile split lies 0.66 eV higher at 0 K, and gives an affinity of 1.80 eV."]}, "breaking": {"a_threshold_is": "The least energy that an electron has to bring, for two parts at rest in their lowest forms. An ion can appear later than that, since no barrier or rate of breaking is calculated, and attachment happens only at the molecule's resonances, which aren't calculated either. A negative threshold means that the step gives out energy. To break a bond into neutrals or an ion pair, an electron usually has to excite the molecule first, which can take several eV more than the energy given. Only the breaks that are listed were calculated, and another, such as one within a ligand or the loss of H2 or HX, may need less.", "breaks": [{"parts": [{"species": "MoCl(NCMe)", "name": "(acetonitrile)chloromolybdenum", "spins": {"MoCl(NCMe)": "sextet", "MoCl(NCMe)⁺": "quintet", "MoCl(NCMe)⁻": "quintet"}, "in_ωB97M-V_eV": {"adiabatic ionisation energy": 6.67, "adiabatic electron affinity, to MoCl(NCMe)⁻ (rearranged)": 2.54}, "notes": ["MoCl(NCMe)⁻ has 1 stretched or broken Mo–N bond (3.32 Å), 1 stretched or broken C–C bond (3.10 Å) and 2 new Mo–C contacts at a bonding distance (2.14, 2.16 Å).", "In ωB97M-V a quintet form of MoCl(NCMe)⁻ with no acetonitrile split lies 1.04 eV higher at 0 K, and gives an affinity of 1.50 eV."]}, {"species": "Cl", "name": "chlorine atom", "spins": {"Cl": "doublet", "Cl⁺": "triplet", "Cl⁻": "singlet"}, "in_ωB97M-V_eV": {"adiabatic ionisation energy": 12.99, "adiabatic electron affinity": 3.59}}], "thresholds": [{"bond dissociation energy at 0 K": "MoCl2(NCMe) → MoCl(NCMe) + Cl", "eV": {"ωB97M-V": 4.2, "PBE0-D3(BJ)": 4.21, "r²SCAN-D4": 4.35, "B2GP-PLYP-D3(BJ)": 4.36, "CCSD(T)": 4.22}, "agreement": "They agree on its sign, and span 0.16 eV (4% of ωB97M-V's).", "of_which_eV": {"zero-point": -0.05, "spin–orbit": -0.03}}, {"dissociative ionisation": "e⁻ + MoCl2(NCMe) → MoCl(NCMe)⁺ + Cl + 2 e⁻", "eV": {"ωB97M-V": 10.87, "PBE0-D3(BJ)": 11.03, "r²SCAN-D4": 11.23, "B2GP-PLYP-D3(BJ)": 11.1, "CCSD(T)": 11.08}, "agreement": "They agree on its sign, and span 0.36 eV (3% of ωB97M-V's).", "of_which_eV": {"zero-point": -0.05, "spin–orbit": -0.04}, "dissociation_energy_of_MoCl2(NCMe)⁺_into_these_in_ωB97M-V_eV": 3.49}, {"dissociative ionisation": "e⁻ + MoCl2(NCMe) → MoCl(NCMe) + Cl⁺ + 2 e⁻", "eV": {"ωB97M-V": 17.19, "PBE0-D3(BJ)": 17.18, "r²SCAN-D4": 17.38, "B2GP-PLYP-D3(BJ)": 17.25, "CCSD(T)": 17.12}, "agreement": "They agree on its sign, and span 0.26 eV (2% of ωB97M-V's).", "of_which_eV": {"zero-point": -0.05, "spin–orbit": -0.01}, "dissociation_energy_of_MoCl2(NCMe)⁺_into_these_in_ωB97M-V_eV": 9.8}, {"dissociative attachment": "e⁻ + MoCl2(NCMe) → MoCl(NCMe)⁻ (rearranged) + Cl", "eV": {"ωB97M-V": 1.66, "PBE0-D3(BJ)": 1.94, "r²SCAN-D4": 2.02, "B2GP-PLYP-D3(BJ)": 1.88, "CCSD(T)": 1.68}, "agreement": "They agree on its sign, and span 0.36 eV (22% of ωB97M-V's).", "of_which_eV": {"zero-point": -0.2, "spin–orbit": -0.04}, "dissociation_energy_of_MoCl2(NCMe)⁻_into_these_in_ωB97M-V_eV": 4.12}, {"dissociative attachment": "e⁻ + MoCl2(NCMe) → MoCl(NCMe) + Cl⁻", "eV": {"ωB97M-V": 0.61, "PBE0-D3(BJ)": 0.69, "r²SCAN-D4": 0.78, "B2GP-PLYP-D3(BJ)": 0.85, "CCSD(T)": 0.7}, "agreement": "They agree on its sign, and span 0.24 eV (39% of ωB97M-V's).", "of_which_eV": {"zero-point": -0.05, "spin–orbit": 0.0}, "dissociation_energy_of_MoCl2(NCMe)⁻_into_these_in_ωB97M-V_eV": 3.07}, {"ion pair": "e⁻ + MoCl2(NCMe) → MoCl(NCMe)⁺ + Cl⁻ + e⁻", "eV": {"ωB97M-V": 7.29, "PBE0-D3(BJ)": 7.51, "r²SCAN-D4": 7.66, "B2GP-PLYP-D3(BJ)": 7.59, "CCSD(T)": 7.55}, "agreement": "They agree on its sign, and span 0.37 eV (5% of ωB97M-V's).", "of_which_eV": {"zero-point": -0.05, "spin–orbit": 0.0}}]}, {"parts": [{"species": "MoCl2", "name": "molybdenum dichloride", "spins": {"MoCl2": "quintet", "MoCl2⁺": "quartet", "MoCl2⁻": "sextet"}, "in_ωB97M-V_eV": {"adiabatic ionisation energy": 8.69, "adiabatic electron affinity": 2.35}}, {"species": "MeCN", "name": "acetonitrile", "spins": {"MeCN": "singlet", "MeCN⁺": "doublet"}, "in_ωB97M-V_eV": {"adiabatic ionisation energy": 11.86}, "notes": ["No form of MeCN⁻ was found that holds its electron and lies less than 1 eV above MeCN, in ωB97X-D3(BJ) and without zero-point energy."]}], "thresholds": [{"bond dissociation energy at 0 K": "MoCl2(NCMe) → MoCl2 + MeCN", "eV": {"ωB97M-V": 1.58, "PBE0-D3(BJ)": 1.8, "r²SCAN-D4": 1.92, "B2GP-PLYP-D3(BJ)": 1.86, "CCSD(T)": 1.72}, "agreement": "They agree on its sign, and span 0.34 eV (22% of ωB97M-V's).", "of_which_eV": {"zero-point": -0.06, "spin–orbit": 0.0}}, {"dissociative ionisation": "e⁻ + MoCl2(NCMe) → MoCl2⁺ + MeCN + 2 e⁻", "eV": {"ωB97M-V": 10.27, "PBE0-D3(BJ)": 10.43, "r²SCAN-D4": 10.44, "B2GP-PLYP-D3(BJ)": 10.42, "CCSD(T)": 10.34}, "agreement": "They agree on its sign, and span 0.17 eV (2% of ωB97M-V's).", "of_which_eV": {"zero-point": -0.05, "spin–orbit": -0.01}, "dissociation_energy_of_MoCl2(NCMe)⁺_into_these_in_ωB97M-V_eV": 2.88}, {"dissociative ionisation": "e⁻ + MoCl2(NCMe) → MoCl2 + MeCN⁺ + 2 e⁻", "eV": {"ωB97M-V": 13.44, "PBE0-D3(BJ)": 13.58, "r²SCAN-D4": 13.59, "B2GP-PLYP-D3(BJ)": 13.92, "CCSD(T)": 13.86}, "agreement": "They agree on its sign, and span 0.48 eV (4% of ωB97M-V's).", "of_which_eV": {"zero-point": -0.2, "spin–orbit": 0.0}, "dissociation_energy_of_MoCl2(NCMe)⁺_into_these_in_ωB97M-V_eV": 6.05}, {"dissociative attachment": "e⁻ + MoCl2(NCMe) → MoCl2⁻ + MeCN", "eV": {"ωB97M-V": -0.78, "PBE0-D3(BJ)": -0.58, "r²SCAN-D4": -0.42, "B2GP-PLYP-D3(BJ)": -0.5, "CCSD(T)": -0.72}, "agreement": "They agree on its sign, and span 0.36 eV (46% of ωB97M-V's).", "of_which_eV": {"zero-point": -0.07, "spin–orbit": 0.0}, "dissociation_energy_of_MoCl2(NCMe)⁻_into_these_in_ωB97M-V_eV": 1.68}, {"ion pair": "e⁻ + MoCl2(NCMe) → MoCl2⁻ + MeCN⁺ + e⁻", "eV": {"ωB97M-V": 11.09, "PBE0-D3(BJ)": 11.2, "r²SCAN-D4": 11.26, "B2GP-PLYP-D3(BJ)": 11.56, "CCSD(T)": 11.42}, "agreement": "They agree on its sign, and span 0.47 eV (4% of ωB97M-V's).", "of_which_eV": {"zero-point": -0.21, "spin–orbit": 0.0}}]}], "notes": ["In ωB97M-V the lowest dissociative ionisation here is e⁻ + MoCl2(NCMe) → MoCl2⁺ + MeCN + 2 e⁻, at 10.27 eV. It's the lowest in the other methods too.", "In ωB97M-V the lowest dissociative attachment here is e⁻ + MoCl2(NCMe) → MoCl2⁻ + MeCN, at -0.78 eV. It's the lowest in the other methods too."]}, "structures": [{"species": "MoCl2(NCMe)", "spin": "triplet", "⟨S²⟩_in_ωB97M-V": 2.01, "spins_relaxed": ["singlet", "triplet", "quintet"], "electronic_energies_of_other_low_spins_over_this_one_eV": {"singlet": {"ωB97M-V": 0.31, "PBE0-D3(BJ)": 0.31, "r²SCAN-D4": 0.25, "B2GP-PLYP-D3(BJ)": 0.3, "note": "This is a mixture of spins (⟨S²⟩ is 0.94 in ωB97M-V), so the pure singlet's gap may differ much. It's probably about twice as large."}}, "starts_relaxed": {"by the learned potential": 150, "by DFT": 3}, "in_ωB97X-D3(BJ)": {"parts": [{"part": "Mo", "count": 1, "Hirshfeld_charge_e": 0.6, "Hirshfeld_spin": 1.76}, {"part": "Cl", "count": 2, "distances_Å": {"Mo–Cl": 2.255}, "Hirshfeld_charge_e": -0.21, "Hirshfeld_spin": 0.09}, {"part": "NCMe", "count": 1, "distances_Å": {"Mo–N": 1.947}, "Hirshfeld_charge_e": -0.17, "Hirshfeld_spin": 0.06}], "angles_degrees": {"Cl–Mo–Cl": [123], "Cl–Mo–N": [118]}, "zero_point_energy_eV": 1.36, "atoms_Å": "Mo 0.000 0.000 0.000; Cl 1.953 -0.465 -1.027; Cl -1.933 -1.039 -0.520; C -0.438 3.310 0.393; C -0.196 1.867 0.616; N 0.044 1.115 1.595; H -1.388 3.443 -0.126; H -0.446 3.857 1.337; H 0.346 3.704 -0.257"}}, {"species": "MoCl2(NCMe)⁺", "spin": "quartet", "⟨S²⟩_in_ωB97M-V": 3.76, "spins_relaxed": ["doublet", "quartet"], "starts_relaxed": {"by the learned potential": 52, "by DFT": 4}, "in_ωB97X-D3(BJ)": {"parts": [{"part": "Mo", "count": 1, "Hirshfeld_charge_e": 0.76, "Hirshfeld_spin": 2.64}, {"part": "Cl", "count": 2, "distances_Å": {"Mo–Cl": 2.196}, "Hirshfeld_charge_e": -0.08, "Hirshfeld_spin": 0.12}, {"part": "NCMe", "count": 1, "distances_Å": {"Mo–N": 2.083}, "Hirshfeld_charge_e": 0.4, "Hirshfeld_spin": 0.11}], "angles_degrees": {"Cl–Mo–Cl": [118], "Cl–Mo–N": [117, 118]}, "zero_point_energy_eV": 1.35, "atoms_Å": "Mo 0.000 0.000 0.000; Cl 2.021 -0.734 -0.444; Cl -1.679 -1.388 -0.275; C -0.865 4.536 -0.747; C -0.593 3.137 -0.492; N -0.380 2.027 -0.293; H -1.915 4.645 -1.028; H -0.660 5.113 0.158; H -0.226 4.879 -1.564"}}, {"species": "MoCl2(NCMe)⁻", "spin": "quartet", "⟨S²⟩_in_ωB97M-V": 3.77, "spins_relaxed": ["doublet", "quartet", "sextet"], "electronic_energies_of_other_low_spins_over_this_one_eV": {"doublet": {"ωB97M-V": 0.45, "PBE0-D3(BJ)": 0.47, "r²SCAN-D4": 0.47, "B2GP-PLYP-D3(BJ)": 0.46, "note": "This is a mixture of spins (⟨S²⟩ is 1.19 in ωB97M-V), so the pure doublet's gap may differ much."}}, "starts_relaxed": {"by the learned potential": 78, "by DFT": 9}, "in_ωB97X-D3(BJ)": {"parts": [{"part": "Mo", "count": 1, "Hirshfeld_charge_e": 0.5, "Hirshfeld_spin": 2.48}, {"part": "Cl", "count": 2, "distances_Å": {"Mo–Cl": 2.378}, "Hirshfeld_charge_e": -0.38, "Hirshfeld_spin": 0.13}, {"part": "NCMe", "count": 1, "distances_Å": {"Mo–N": 3.238}, "Hirshfeld_charge_e": -0.74, "Hirshfeld_spin": 0.25}], "angles_degrees": {"Cl–Mo–Cl": [145], "Cl–Mo–N": [103, 104]}, "zero_point_energy_eV": 1.215, "atoms_Å": "Mo 0.000 0.000 0.000; Cl -0.559 -0.102 -2.309; Cl 1.042 1.292 1.701; C -1.961 0.048 0.757; C 0.564 -1.944 0.463; N 0.884 -3.031 0.719; H -2.593 -0.689 0.254; H -1.970 -0.126 1.837; H -2.373 1.049 0.562"}}], "notes_on_the_results": {"doubts": ["ωB97M-V is 0.42 eV from CCSD(T) for e⁻ + MoCl2(NCMe) → MoCl2 + MeCN⁺ + 2 e⁻, so the main value is unsure.", "CCSD(T) is unsure, since its triples move it by 0.70 eV for e⁻ + MoCl2(NCMe) → MoCl(NCMe) + Cl⁺ + 2 e⁻ (and over 0.6 eV for 3 more thresholds).", "The quartet of MoCl(NCMe) lies too close to its sextet to be sure of its spin."]}, "run_times": ["search over shapes, conformers and spins, with the learned potential OrbMol-v2, 2 runs (8 to 9 atoms): 76 to 109 s each on 4 vCPUs (AMD EPYC).", "ωB97X-D3(BJ) relaxations of a neutral species, with its vibrations, and its single points in four functionals and with spin–orbit coupling, and its ions at that structure, its Hartree–Fock orbitals and its dipole in small fields, in PySCF (9 atoms): 1,335 s on 8 vCPUs (AMD EPYC).", "CCSD(T) in a quadruple-zeta basis, in PySCF, 16 runs (8 to 9 atoms): 674 to 5,547 s each on 16 vCPUs (AMD EPYC, Intel Xeon).", "search over the ions' shapes, conformers and spins, with the learned potential OrbMol-v2, 4 runs (3 to 9 atoms): 19 to 91 s each on 4 vCPUs (AMD EPYC, Intel Xeon).", "ωB97X-D3(BJ) relaxations of a cation, with its vibrations, and its single points in four functionals and with spin–orbit coupling, in PySCF (9 atoms): 854 s on 8 vCPUs (AMD EPYC).", "ωB97X-D3(BJ) relaxations of an anion, with its vibrations, and its single points in four functionals and with spin–orbit coupling, in PySCF (9 atoms): 1,330 s on 8 vCPUs (Intel Xeon).", "ωB97X-D3(BJ) relaxations of an anion, with its vibrations, and its single points in four functionals and with spin–orbit coupling, in PySCF, 6 runs (1 to 9 atoms): 13 to 1,842 s each on 4 vCPUs (AMD EPYC, Intel Xeon).", "ωB97X-D3(BJ) relaxations of a neutral species, with its vibrations, and its single points in four functionals and with spin–orbit coupling, and its ions at that structure, its Hartree–Fock orbitals and its dipole in small fields, in PySCF, 4 runs (1 to 8 atoms): 20 to 2,213 s each on 4 vCPUs (AMD EPYC).", "ωB97X-D3(BJ) relaxations of a cation, with its vibrations, and its single points in four functionals and with spin–orbit coupling, in PySCF, 4 runs (1 to 8 atoms): 14 to 1,138 s each on 4 vCPUs (AMD EPYC, Intel Xeon).", "CCSD(T) in a quadruple-zeta basis, in PySCF, 5 runs (1 to 6 atoms): 6 to 49 s each on 4 vCPUs (AMD EPYC, Intel Xeon).", "CCSD(T) in a quadruple-zeta basis, in PySCF, 6 runs (3 atoms): 232 to 439 s each on 8 vCPUs (AMD EPYC, Intel Xeon).", "ωB97X-D3(BJ) relaxations of an anion, in PySCF (6 atoms): 135 s on 4 vCPUs (AMD EPYC)."]}